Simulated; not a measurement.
{"formula": "In(NH3)(NH2)F2", "space_group": "P2_1/c", "property": "Seebeck coefficient against doping and temperature", "of": {"carriers": "holes"}, "method": {"name": "Boltzmann equation at a constant relaxation time, on HSE06's bands with spin–orbit coupling, as our own script fitted them to its levels and r²SCAN's", "program": "The DFT code and BoltzTraP2 26.3.1", "known_error": "In our only tests with gaps over 1 eV in r²SCAN, on three oxides and TiCoSb, whose gaps reach 2.2 eV, it fell short of all 14 measured coefficients, typically by a third. Our checks add no k-points between the lines that a note describes, so a value can occasionally be off by several times what they show, above all where many bands cross near an edge, as in a supercell."}, "notes": ["Each mass is that of one parabolic band with as many holes and the same conductivity or Seebeck coefficient.", "While one sign of carrier conducts, the coefficient depends on how the relaxation time changes with energy, and not on its length. The second set of values has scattering in proportion to the density of states, which in doped crystals missed measurements by more, nearly always falling short, and sometimes had the wrong sign.", "The highest power factor is sought among the dopings of 10¹⁷ to 10²¹ per cm³ that give the coefficient the carriers' own sign, and leave the Fermi level within 0.5 eV of the gap.", "Doping only moves the Fermi level in the static crystal's bands, which is crude at 10²¹ per cm³. Phonon drag and polarons are left out, and whether the crystal can be so doped or so heated isn't calculated.", "The remaining notes are on the crystal's structure and ground state.", "The gap in r²SCAN+rVV10 is typically 20 to 30% too narrow, by our tests."], "caution": "Some of these results are doubtful; see the notes after them.", "values": {"net_doping_per_cm3": [1e+18, 1e+19, 1e+20, 1e+21], "seebeck_coefficient_microvolt_per_K": {"300 K": [664, 466, 270, 87], "600 K": [724, 526, 328, 130], "900 K": [754, 556, 357, 158]}, "seebeck_coefficient_with_scattering_by_density_of_states_microvolt_per_K": {"300 K": [630, 432, 239, null], "600 K": [696, 498, 300, 103], "900 K": [728, 529, 330, 130]}, "seebeck_coefficient_by_axis_microvolt_per_K": {"best conducting": {"300 K": [665, 467, 270, 89], "600 K": [725, 527, 329, 131], "900 K": [755, 556, 358, 158]}, "second": {"300 K": [667, 469, 272, 83], "600 K": [722, 524, 325, 126], "900 K": [751, 552, 354, 153]}, "third": {"300 K": [null, null, null, null], "600 K": [null, null, null, 139], "900 K": [766, 568, 370, 178]}}, "conductivity_over_relaxation_time_1e18_per_ohm_m_s": {"300 K": [0.012, 0.12, 1.1, 10], "600 K": [0.0096, 0.096, 0.95, 8.4], "900 K": [0.0075, 0.074, 0.74, 6.4]}, "conductivity_over_relaxation_time_by_axis_1e18_per_ohm_m_s": {"best conducting": {"300 K": [0.026, 0.26, 2.6, 23], "600 K": [0.022, 0.22, 2.2, 19], "900 K": [0.017, 0.17, 1.7, 15]}, "second": {"300 K": [0.0076, 0.076, 0.76, 6.9], "600 K": [0.0063, 0.063, 0.62, 5.4], "900 K": [0.0048, 0.048, 0.48, 4.1]}, "third": {"300 K": [null, null, null, null], "600 K": [null, null, null, 0.66], "900 K": [0.00063, 0.0063, 0.062, 0.55]}}, "fermi_level_below_the_valence_band_top_eV": {"300 K": [-0.14, -0.08, -0.01, 0.08], "600 K": [-0.33, -0.21, -0.09, 0.06], "900 K": [-0.54, -0.36, -0.18, 0.02]}, "conductivity_mass_in_electron_masses": {"300 K": [2.4, 2.4, 2.5, 2.7], "600 K": [2.9, 2.9, 3.0, 3.4], "900 K": [3.8, 3.8, 3.8, 4.4]}, "seebeck_mass_in_electron_masses": {"300 K": [3.8, 3.8, 3.7, 3.1], "600 K": [3.0, 3.0, 2.9, 2.5], "900 K": [2.5, 2.5, 2.5, 2.2]}, "highest_power_factor_over_relaxation_time_1e10_W_per_m_K2_s": {"300 K": 11, "600 K": 16, "900 K": 17}, "doping_at_that_power_factor_per_cm3": {"300 K": 4e+20, "600 K": 5e+20, "900 K": 7e+20}, "seebeck_coefficient_at_that_power_factor_microvolt_per_K": {"300 K": 166, "600 K": 186, "900 K": 194}, "gap_of_these_bands_eV": 5.32}, "structure": {"cell": {"a": 7.685, "b": 5.384, "c": 10.854, "beta": 128.69}, "sites": [["In", "4e", 0.2159, 0.0711, 0.3556], ["N", "4e", 0.0192, 0.1413, 0.858], ["N", "4e", 0.3587, 0.1737, 0.7765], ["H", "4e", 0.0604, 0.7175, 0.6029], ["H", "4e", 0.1219, 0.0071, 0.9385], ["H", "4e", 0.2662, 0.1343, 0.6594], ["H", "4e", 0.3954, 0.006, 0.8325], ["H", "4e", 0.4917, 0.754, 0.1843], ["F", "4e", 0.1848, 0.6546, 0.0005], ["F", "4e", 0.4753, 0.6916, 0.9145]], "relaxed_in": "r²SCAN+rVV10", "starting_structure": "a calculated one from the Materials Project"}, "ground_state": {"method": "r²SCAN+rVV10", "program": "dft", "energy_above_hull_meV_per_atom": 0, "magnetic_order": "none"}, "notes_on_the_results": {"notes": ["The bands are r²SCAN's, corrected by a fit to HSE06's own levels at 36 k-points. Near the edges the fit misses a point that is left out of it by about 1 meV, on average.", "The bands have a gap of 5.32 eV, against a gap of 4.26 eV in r²SCAN with spin–orbit coupling.", "Within 0.3 eV of their top, the valence bands have maxima at Γ (one valley).", "The sums count the calculated bands' states within 1.2 eV of the band edges, with BoltzTraP2's limit on the Fermi function's argument (fd._FD_XMAX) set to 60. For the second set, our script finds the mean squared velocity at each energy in bins of 0.005 meV, on up to eight randomly shifted k-meshes.", "BoltzTraP2 interpolated the bands from 528 k-points that symmetry leaves distinct, and misses further points near the edges by about 1 meV. The crystal's lattice planes lie up to 8.5 Å apart, so each k-point near a band edge was put on a line of 12 across the zone, at right angles to those planes. As a check, the sums were repeated with lines of half as many, and with a Fourier series that is smoother from one line to the next, each time with other random shifts. That changes the given tables of Seebeck coefficients and conductivities by 5% or less, with a coefficient's size taken as at least 86 μV/K and at most 500. Any that it changes by over 5%, or doesn't give, is null, as is an axis's coefficient wherever its conductivity is. So is any mass or power factor that rests on one, or itself changes by over 10%, or whose best doping isn't settled.", "The values without an axis are for grains of all orientations side by side. In so low a symmetry the axes are the conductivity's principal ones, which are found anew at each doping and temperature. It can conduct under 5% as well along the third as it does at best, so the coefficient there is of little use."]}, "run_times": {"this_property": ["r²SCAN single point (40 atoms, 32 k-points): 19 s on 4 vCPUs (AMD EPYC).", "r²SCAN single point (40 atoms, 120 k-points): 7 s on 16 vCPUs (AMD EPYC).", "r²SCAN single point with band energies, 2 runs (40 atoms, 32 k-points): 7 s (bands at 5 k-points) and 16 s (bands at 84 k-points) on 16 vCPUs (AMD EPYC).", "r²SCAN+SOC single point with band energies, 6 runs (40 atoms, 32 k-points): from 22 s (bands at 6 k-points) to 42 s (bands at 61 k-points) on 16 vCPUs, summing to 3.2 min.", "Gaussian-process model of a hybrid's correction to the bands, 3 runs: 1 s each on 4 vCPUs (AMD EPYC), summing to 3 s.", "HSE06+SOC single point with band energies, 3 runs (40 atoms, 12 k-points, light settings): from 60 s to 93 s (both of those: bands at 9 k-points) on 32 vCPUs, summing to 3.7 min.", "r²SCAN+SOC single point with band energies, 4 runs (40 atoms, 32 k-points): from 62 s (bands at 89 k-points) to 1.9 min (bands at 88 k-points) on 16 vCPUs (Intel Xeon), summing to 5.5 min.", "BoltzTraP2, band interpolation and Boltzmann transport, 3 runs (40 atoms, 8 bands): from 16 s (345 irreducible k-points) to 19 s (528 irreducible k-points) on 4 vCPUs (AMD EPYC), summing to 53 s.", "BoltzTraP2, band interpolation and search for valleys (40 atoms, 8 bands, 181 irreducible k-points): 4 s on 4 vCPUs (AMD EPYC).", "Together these used 4.5 vCPU-hours."]}}